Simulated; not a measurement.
{"reaction": "[Y(H₃SiO₄)(H₂O)₇]²⁺ ⇌ [Y(H₃SiO₄)(OH)(H₂O)₆]⁺ + H⁺", "what": "Loss of a proton from Y(III) with 1 × silicate, at a net charge of +2", "ligand": {"name": "silicate", "as_a_neutral_molecule": "H₄SiO₄", "SMILES_without_its_movable_protons,_and_with_its_donors_numbered": "[O-:1][Si]([O-:2])([O-:3])[O-:4]"}, "about": "An equilibrium in water at 25 °C and infinite dilution, of the sort that decides what wet etches, cleans and polishes dissolve and keep in solution. A complex here has one central atom, and is given in its lowest form found, with whatever number of bound waters that has. Ions and ligands are crossed to fill series, so many of these species would really precipitate, polymerise or react further, or form too slowly to be seen, and none of that is considered.", "series": ["Loss of a proton from M(III) with 1 × silicate, at a net charge of +2", "Loss of a proton from Y(III) with 1 × L, at a net charge of +2", "Loss of a proton from Y(III) with n × silicate, at a net charge of +3 − n", "Loss of a proton from Y(III) with 1 × silicate, at a net charge of q"], "method": {"solvent": "There are two models of the water, both inside a continuum. The fuller one gives each solute 12 explicit outer waters, beyond any that are bound to its centre. The other has no outer waters. The continuum has no hydrogen bonds, and hydrates small or highly charged ions too weakly, so without outer waters a reaction that neutralises charge is often too favourable by many powers of ten.", "structures": "The learned potential OrbMol-v2, with a cheap continuum and corrections from DFT, searched the number of bound waters, the donors, the protons' places, the shape and the conformation. The lowest forms were then relaxed in B3LYP-D4 by PySCF, in C-PCM water with SMD's radii, with def2-SVP on H to F, def2-TZVP on heavier atoms (less the main groups' f functions), and diffuse functions on N, chalcogens and halogens. They were ranked by their free energy in ωB97M-V, the main method, less 8 kJ/mol for each bound water, which is our estimate of its gain from outer waters. The lowest was given outer waters, as were any close second and any likely form with one or two more bound waters, which may last only among outer ones. The lowest of those was then taken, by that method and the potential's vibrations, or by DFT's own where those were in doubt. It's used in every method. The model with no outer waters uses the form from which that cluster was begun, which needn't be its own lowest. Except under its clusters, a species is described below as it is with no outer waters.", "outer_waters": "The learned potential searched about 250 arrangements of the outer waters on that form, and B3LYP-D4 relaxed the whole of the likeliest cluster in which the solute keeps its protons and ligands. Its vibrations are from one-sided differences of DFT's forces, less the potential's estimate of their anharmonic error. A solute X has the chemical potential of X(H₂O)₁₂, less that of (H₂O)₁₂ at a twelfth of the liquid's concentration. One minimum so stands for the liquid's many arrangements. Bound waters may come off as it relaxes, which leaves more than 12 outer ones, and those further ones are subtracted at water's own chemical potential. The solute's conformation isn't searched again among the waters, so it may keep an inner hydrogen bond that they would really open. A free ligand, or an ion with only water's ligands, usually has the mean of two or three independent searches. Any CCSD(T) value with outer waters is ωB97M-V's, plus what CCSD(T) changes in the reaction without them, in which each proton is for this counted as H₃O⁺ less H₂O. There is none if a species has another form among the waters.", "free_energies": "All methods share the terms for nuclear motion: a rigid rotor with B3LYP-D4's unscaled harmonic vibrations, from differences of its forces, with Grimme's free-rotor entropy for modes under about 100 cm⁻¹. Small imaginary wavenumbers, which waters' nearly free turns often give, count as real. The terms include the spin's multiplicity and the symmetry number, which for a complex and its clusters is that of its donors on the nearest ideal polyhedron, halved if it's chiral and its ligand isn't. A linear complex has the whole molecule's, if that is larger. Other forms, conformers and orbital degeneracy aren't counted. Solutes are at 1 mol/L, and water is the pure liquid.", "energies": "Final energies are single points by PySCF, in the def2-TZVPD basis with density fitting, in SMD's continuum of water at 25 °C, with SMD18's radii for Br and I and at least 2 Å for each metal. Elements past Kr have def2's scalar-relativistic core potentials, and there is no other relativity, no spin–orbit coupling and no counterpoise correction. The second continuum is C-PCM, with 1.2 times the van der Waals radii (1.32 Å for H, and at least 2.4 Å for metals) and no surface tensions. The values in a vacuum are on the same structures. There most ions with two or more negative charges don't bind their last electrons, which only the basis holds in.", "water": "With outer waters, a water molecule's chemical potential is the step from (H₂O)₁₂ to (H₂O)₁₃, by the means of about 16 searches of each. Without them, it's that of one molecule in the continuum, at 55.34 mol/L.", "protons": "With outer waters, the proton's chemical potential is calculated, as the step from (H₂O)₁₂ to H⁺(H₂O)₁₂. Without them it isn't calculated: its hydration free energy is −1112.5 kJ/mol, which Tissandier and colleagues derived from measurements (as given by Kelly, Cramer and Truhlar, J. Phys. Chem. B 111, 408).", "properties": "Charges, spins and Wiberg's bond orders are of ωB97M-V's orbitals in SMD, in intrinsic atomic orbitals that are built on the free atoms' Hartree–Fock orbitals. The frontier levels are that calculation's too, where the lowest empty one is often a diffuse state, and the dipole is about the centre of mass.", "tests": "Of 464 species that were searched again with twice the starts, 13 came out over 14 kJ/mol lower with outer waters, which is 2.5 powers of ten in a constant, and 13 as much higher. The largest fall was 25 kJ/mol. Of 925 searches of outer waters on ions that had several, 1 ended over 25 kJ/mol above their middle one, or the lower of two. Such a stray is left out, but wouldn't be noticed in a complex with a ligand, which nearly always has only one. In 189 reactions with no outer waters, ωB97M-V/def2-QZVPPD was 2.9 kJ/mol from the main method on average (4.2% of their free energies' mean size). In 189 reactions with no outer waters, ωB97M-V by Psi4 was 0.9 kJ/mol from the main method on average (1.3% of their free energies' mean size).", "runs": "The runs below include those on rival forms, whose warnings needn't apply to the forms that are used."}, "results": [{"model": "with 12 outer waters", "equation": "[Y(H₃SiO₄)(H₂O)₇]²⁺ ⇌ [Y(H₃SiO₄)(OH)(H₂O)₆]⁺ + H⁺", "known_error": "Against 183 pKa values of complexes and oxoacids that were measured, or follow from measured constants, ωB97M-V's values with 12 outer waters were 1.6 powers of ten off on average (26% of their mean size), with a mean error of −0.3. The other methods' average misses were: PBE0-D3(BJ) 2.2, r²SCAN-D4 2.6, CCSD(T) 2.1 (on 81). Between like-charged cases that differ only in the ion or the ligand, the 1548 changes were off by 55% of their measured mean size, and 90% of the 1221 of a power of ten or more had the right sign. Within one oxidation state, the 563 changes were off by 80% of their measured mean size, and 85% of the 362 of a power of ten or more had the right sign. The check of ωB97M-V, whose marks were 2 powers of ten, 50% and 85%, was missed. For the 27 with this case's charges, the mean error was −0.4, with a standard deviation of 1.6. For the 2 with this ligand, the mean error was +1.0. Too few have this ion to give an error for those.", "scatter": "Independent searches of one solute's outer waters scatter by about 6 kJ/mol, which here is a standard deviation of about 1.4 in the value.", "pKa": {"ωB97M-V": 7.2, "PBE0-D3(BJ)": 6.4, "r²SCAN-D4": 5.3}, "agreement": "The 3 methods agree in sign, and span 1.9, or 26% of ωB97M-V's value. They share the structures and the model of the water, whose errors aren't in that spread."}, {"model": "with no outer waters", "equation": "[Y(H₃SiO₄)(H₂O)₇]²⁺ ⇌ [Y(H₃SiO₄)(OH)(H₂O)₆]⁺ + H⁺", "known_error": "Against 184 pKa values of complexes and oxoacids that were measured, or follow from measured constants, ωB97M-V's values with no outer waters were 3.7 powers of ten off on average (61% of their mean size), with a mean error of −1.6. The other methods' average misses were: PBE0-D3(BJ) 3.7, r²SCAN-D4 3.6, LC-ωPBE-D3(BJ) 3.8, CCSD(T) 4.3 (on 98). Between like-charged cases that differ only in the ion or the ligand, the 1583 changes were off by 91% of their measured mean size, and 87% of the 1256 of a power of ten or more had the right sign. Within one oxidation state, the 564 changes were off by 118% of their measured mean size, and 85% of the 363 of a power of ten or more had the right sign. The check of ωB97M-V, whose marks were 2 powers of ten, 50% and 85%, was missed. For the 27 with this case's charges, the mean error was −3.1, with a standard deviation of 2.6. For the 2 with this ligand, the mean error was +2.7. Too few have this ion to give an error for those.", "pKa": {"ωB97M-V": 6.8, "PBE0-D3(BJ)": 9.2, "r²SCAN-D4": 7.5, "LC-ωPBE-D3(BJ)": 9.6}, "agreement": "The 4 methods agree in sign, and span 2.8, or 41% of ωB97M-V's value. They share the structures and the model of the water, whose errors aren't in that spread.", "in_another_continuum": {"ωB97M-V in C-PCM": 4.6}}], "free_energy's_parts_kJ_per_mol": {"ωB97M-V energy in a vacuum": 740.2, "ωB97M-V SMD solvation": 463.3, "the protons' cited hydration": -1112.5, "B3LYP-D4 nuclear motion, with spin and symmetry": -52.2, "total with no outer waters": 38.8, "ωB97M-V change to the model with outer waters": 2.1, "total with 12 outer waters": 41.0}, "species": [{"species": "[Y(H₃SiO₄)(H₂O)₇]²⁺", "spin": "singlet", "coordination_number": 8, "shape": "dodecahedral", "bonds_to_the_centre": [{"donor": "O of H₃SiO₄", "B3LYP-D4_lengths_Å": [2.194], "ωB97M-V_bond_orders": [0.58]}, {"donor": "H₂O", "B3LYP-D4_lengths_Å": [2.404, 2.408, 2.418, 2.447, 2.449, 2.454, 2.472], "ωB97M-V_bond_orders": [0.31, 0.31, 0.3, 0.29, 0.29, 0.29, 0.28]}], "ωB97M-V_charges_e": {"Y": 1.44, "H₃SiO₄": -0.53, "H₂O, on average": 0.16}, "the_ligands'_movable_protons_are_on": {"O": 3}, "most_positive_proton": {"on": "O", "ωB97M-V_charge_e": 0.434, "B3LYP-D4_bond_length_Å": 0.97}, "ωB97M-V_levels_eV": {"highest filled": -10.938, "lowest empty": 0.301}, "ωB97M-V_dipole_D": 12.92, "ωB97M-V_SMD_solvation_energy_kJ_per_mol": -891.0, "B3LYP-D4_zero_point_energy_kJ_per_mol": 569.1, "symmetry_number": 1, "searched": {"relaxations by the learned potential": 220, "constitutions ranked by DFT": 23, "forms that DFT began to relax": 9}, "other_forms": [{"form": "[Y(H₃SiO₄)(H₂O)₆]²⁺", "spin": "singlet", "shape": "capped trigonal prismatic", "donors": {"O of H₃SiO₄": 1, "H₂O": 6}, "the_ligands'_movable_protons_are_on": {"O": 3}, "free_energy_above_it_with_no_outer_waters_kJ_per_mol": {"ωB97M-V": 7.5, "PBE0-D3(BJ)": 2.5, "r²SCAN-D4": 8.4, "LC-ωPBE-D3(BJ)": 1.4}}, {"form": "[Y(H₃SiO₄)(H₂O)₈]²⁺", "spin": "singlet", "shape": "tricapped trigonal prismatic", "donors": {"O of H₃SiO₄": 1, "H₂O": 8}, "the_ligands'_movable_protons_are_on": {"O": 3}, "free_energy_above_it_with_no_outer_waters_kJ_per_mol": {"ωB97M-V": 28.2, "PBE0-D3(BJ)": 31.5, "r²SCAN-D4": 25.2, "LC-ωPBE-D3(BJ)": 33.9}}], "B3LYP-D4_harmonic_wavenumbers_cm⁻¹": "26i 27 51 58 74 86 88 90 105 107 124 129 133 142 143 152 160 172 176 184 186 206 214 224 229 241 244 258 260 267 272 275 278 291 299 302 309 316 320 326 373 390 395 436 449 459 465 468 469 510 604 734 757 786 802 824 863 902 913 1034 1547 1554 1557 1562 1574 1594 1617 3452 3501 3752 3758 3758 3760 3762 3803 3806 3808 3810 3815 3833 3836 3838 3839 3844", "B3LYP-D4_atoms_Å": "Y 0.000 0.000 0.000; O -1.499 0.324 -1.569; Si -2.618 -0.507 -2.325; O -3.679 -1.256 -1.289; O -1.834 -1.749 -3.100; O -3.569 0.350 -3.356; O 0.253 2.324 -0.729; O -1.852 -1.353 0.851; O 1.712 1.074 1.424; O 0.224 -2.068 -1.303; O -1.198 1.237 1.683; O 0.962 -1.604 1.532; O 2.042 0.023 -1.267; H 2.478 1.463 0.974; H 1.847 -1.406 1.877; H -0.444 -2.143 -2.023; H 2.097 -0.680 -1.935; H -1.271 2.201 1.601; H -0.544 2.645 -1.180; H -1.645 -2.253 1.147; H -2.353 -2.434 -3.548; H -4.487 -0.784 -1.036; H -3.148 1.007 -3.931; H 0.180 -2.903 -0.814; H 2.317 0.842 -1.709; H 0.928 -2.565 1.402; H -2.612 -1.440 0.233; H -2.088 0.914 1.898; H 0.481 3.004 -0.075; H 1.410 1.749 2.052", "its_clusters_with_outer_waters": [{"hydrogen_bonds_given_to_the_outer_waters": 13, "hydrogen_bonds_taken_from_them": 7, "ωB97M-V_charge_on_them_e": 0.52, "B3LYP-D4_bonds_to_the_centre_Å": {"O of H₃SiO₄": [2.252], "H₂O": [2.423, 2.427, 2.432, 2.467, 2.477, 2.491, 2.492]}, "ωB97M-V_chemical_potential_less_that_with_no_outer_waters_kJ_per_mol": -2.8}], "the_first_cluster's_B3LYP-D4_atoms_Å": "Y 0.000 0.000 0.000; O -1.455 0.151 -1.713; Si -2.440 -0.824 -2.512; O -3.551 -1.516 -1.488; O -1.590 -2.088 -3.125; O -3.231 -0.067 -3.742; O 0.439 2.299 -0.854; O -1.885 -1.441 0.763; O 1.299 1.352 1.618; O 0.352 -2.111 -1.227; O -1.564 1.454 1.146; O 0.822 -1.529 1.702; O 2.309 -0.031 -0.746; H 2.134 0.915 1.876; H 1.772 -1.346 1.889; H -0.318 -2.269 -1.936; H 2.577 -0.730 -1.393; H -1.270 1.689 2.056; H -0.354 2.660 -1.330; H -1.800 -2.365 1.088; H -2.022 -2.970 -3.298; H -4.327 -0.968 -1.171; H -3.342 0.894 -3.695; H 0.368 -2.910 -0.647; H 2.670 0.816 -1.112; H 0.771 -2.483 1.446; H -2.534 -1.516 0.027; H -2.473 1.108 1.279; H 0.556 2.850 -0.064; H 0.815 1.532 2.458; O -0.471 1.640 3.654; H -0.605 0.697 3.930; H -0.513 2.188 4.451; O 0.480 -4.020 0.689; H 1.034 -4.811 0.752; H -0.442 -4.277 0.943; O 3.362 -0.527 1.751; H 3.289 -0.422 0.776; H 4.276 -0.782 1.945; O -0.723 -1.038 3.966; H -0.193 -1.265 3.166; H -1.629 -1.303 3.745; O -3.738 -4.175 -0.905; H -3.764 -3.204 -1.095; H -4.661 -4.444 -0.778; O 2.772 -2.048 -2.522; H 3.379 -2.734 -2.205; H 1.889 -2.297 -2.163; O -1.831 2.744 -2.216; H -2.550 3.084 -1.663; H -1.811 1.761 -2.046; O 2.996 2.348 -1.886; H 3.550 2.956 -1.373; H 2.071 2.569 -1.634; O -2.114 -4.156 1.292; H -2.762 -4.270 0.552; H -2.528 -4.524 2.086; O -3.941 0.156 1.785; H -4.211 0.215 2.714; H -3.328 -0.606 1.723; O -2.724 -4.486 -3.453; H -2.065 -5.193 -3.524; H -3.103 -4.570 -2.546; O -5.480 -0.013 -0.473; H -5.072 0.072 0.422; H -6.322 -0.472 -0.332"}, {"species": "[Y(H₃SiO₄)(OH)(H₂O)₆]⁺", "spin": "singlet", "coordination_number": 8, "shape": "square antiprismatic", "bonds_to_the_centre": [{"donor": "O of H₃SiO₄", "B3LYP-D4_lengths_Å": [2.222], "ωB97M-V_bond_orders": [0.55]}, {"donor": "OH", "B3LYP-D4_lengths_Å": [2.236], "ωB97M-V_bond_orders": [0.54]}, {"donor": "H₂O", "B3LYP-D4_lengths_Å": [2.456, 2.46, 2.461, 2.483, 2.497, 2.497], "ωB97M-V_bond_orders": [0.28, 0.28, 0.28, 0.26, 0.25, 0.26]}], "ωB97M-V_charges_e": {"Y": 1.39, "H₃SiO₄": -0.72, "H₂O, on average": 0.14, "OH": -0.54}, "the_ligands'_movable_protons_are_on": {"O": 3}, "most_positive_proton": {"on": "O", "ωB97M-V_charge_e": 0.429, "B3LYP-D4_bond_length_Å": 0.971}, "ωB97M-V_levels_eV": {"highest filled": -10.338, "lowest empty": 0.393}, "ωB97M-V_dipole_D": 18.42, "ωB97M-V_SMD_solvation_energy_kJ_per_mol": -427.7, "B3LYP-D4_zero_point_energy_kJ_per_mol": 534.9, "symmetry_number": 0.5, "searched": {"relaxations by the learned potential": 220, "constitutions ranked by DFT": 32, "forms that DFT began to relax": 9}, "other_forms": [{"form": "[Y(H₃SiO₄)(OH)(H₂O)₅]⁺", "spin": "singlet", "shape": "capped trigonal prismatic", "donors": {"O of H₃SiO₄": 1, "H₂O": 5, "OH": 1}, "the_ligands'_movable_protons_are_on": {"O": 3}, "free_energy_above_it_with_no_outer_waters_kJ_per_mol": {"ωB97M-V": 1.1, "PBE0-D3(BJ)": -4.0, "r²SCAN-D4": 2.1, "LC-ωPBE-D3(BJ)": -4.6}}, {"form": "[Y(H₃SiO₄)(OH)(H₂O)₄]⁺", "spin": "singlet", "shape": "octahedral", "donors": {"O of H₃SiO₄": 1, "H₂O": 4, "OH": 1}, "the_ligands'_movable_protons_are_on": {"O": 3}, "free_energy_above_it_with_no_outer_waters_kJ_per_mol": {"ωB97M-V": 12.9, "PBE0-D3(BJ)": 4.8, "r²SCAN-D4": 18.7, "LC-ωPBE-D3(BJ)": 2.6}}], "B3LYP-D4_harmonic_wavenumbers_cm⁻¹": "69i 42 48 54 60 80 92 97 105 110 120 123 128 133 134 142 144 155 160 181 198 207 217 225 237 241 250 260 264 273 295 300 305 314 322 325 328 366 381 386 396 403 426 430 446 450 461 483 484 542 744 771 812 829 864 912 926 1009 1220 1556 1561 1564 1566 1567 1582 2900 3456 3730 3756 3758 3760 3761 3807 3812 3817 3822 3824 3833 3837 3838 3840", "B3LYP-D4_atoms_Å": "Y 0.000 0.000 0.000; O -1.219 -1.263 -1.361; Si -0.870 -2.721 -1.896; O -1.670 -3.218 -3.253; O -1.256 -3.755 -0.633; O 0.711 -2.895 -2.301; O -1.755 1.522 -0.875; O -1.333 0.849 1.880; O 0.872 0.875 -2.170; O 1.412 -0.038 2.059; O 1.793 -1.179 -0.626; O 0.841 2.295 0.286; O -0.601 -1.962 1.356; H 2.291 -1.650 0.056; H 1.597 0.250 -2.344; H -1.516 2.456 -0.984; H -0.830 -2.755 0.818; H 2.367 -0.011 1.889; H 1.344 2.611 -0.482; H -2.152 1.293 1.608; H 1.264 -2.289 -1.707; H -0.995 -4.685 -0.707; H -2.634 -3.295 -3.199; H -2.118 1.245 -1.731; H 0.268 0.785 -2.923; H -1.602 0.184 2.534; H 0.075 -2.245 1.990; H 1.407 2.460 1.056; H 1.250 0.657 2.717", "its_clusters_with_outer_waters": [{"hydrogen_bonds_given_to_the_outer_waters": 12, "hydrogen_bonds_taken_from_them": 7, "ωB97M-V_charge_on_them_e": 0.28, "B3LYP-D4_bonds_to_the_centre_Å": {"O of H₃SiO₄": [2.246], "OH": [2.306], "H₂O": [2.418, 2.48, 2.481, 2.486, 2.501, 2.512]}, "ωB97M-V_chemical_potential_less_that_with_no_outer_waters_kJ_per_mol": -7.8}], "the_first_cluster's_B3LYP-D4_atoms_Å": "Y 0.000 0.000 0.000; O -1.309 -1.266 -1.314; Si -0.991 -2.693 -1.967; O -1.896 -3.090 -3.270; O -1.149 -3.818 -0.762; O 0.572 -2.723 -2.535; O -1.712 1.645 -0.716; O -1.710 0.263 1.690; O 0.876 0.969 -2.133; O 1.516 -0.030 1.971; O 1.753 -1.318 -0.713; O 0.756 2.305 0.522; O -0.165 -2.178 1.242; H 2.040 -1.938 -0.029; H 1.857 0.961 -2.037; H -1.432 2.379 -1.295; H -0.600 -2.893 0.728; H 1.794 -0.946 2.126; H 0.589 2.929 -0.218; H -1.649 1.167 2.073; H 1.164 -2.219 -1.865; H -0.806 -4.735 -0.929; H -2.834 -2.772 -3.321; H -2.503 1.230 -1.121; H 0.707 0.429 -2.949; H -1.640 -0.347 2.458; H -0.564 -2.153 2.134; H 1.735 2.309 0.677; H 1.146 0.282 2.842; O -0.872 2.692 2.705; H -0.255 2.740 1.936; H -1.258 3.574 2.807; O 2.033 1.675 6.295; H 2.134 1.018 7.002; H 2.939 1.845 5.992; O 0.395 0.806 4.263; H 0.981 1.122 4.991; H -0.075 1.592 3.905; O 3.398 1.813 1.008; H 2.963 1.087 1.503; H 3.594 1.399 0.135; O -4.400 -2.052 -3.424; H -5.094 -2.622 -3.057; H -4.279 -1.331 -2.759; O -1.098 -1.425 3.782; H -0.564 -0.689 4.166; H -1.755 -1.671 4.450; O 1.633 -5.169 -3.135; H 1.326 -4.247 -2.952; H 2.566 -5.183 -2.872; O -0.133 -6.269 -1.343; H 0.581 -5.983 -1.968; H 0.331 -6.675 -0.595; O 0.019 3.508 -1.872; H 0.298 4.236 -2.446; H 0.418 2.681 -2.236; O 3.484 0.474 -1.406; H 2.930 -0.332 -1.129; H 4.193 0.151 -1.979; O -3.667 -0.163 -1.557; H -4.172 -0.305 -0.742; H -2.798 -0.655 -1.423; O 0.546 -0.610 -4.326; H 0.644 -1.462 -3.840; H 1.316 -0.559 -4.913"}], "run_times": ["a search by a learned potential (OrbMol-v2, with a cheap continuum), with single points and forces by B3LYP-D4 in C-PCM water in PySCF, 2 runs (32 to 33 atoms): 678 to 1,133 s each on 16 vCPUs (AMD EPYC).", "relaxation of the likeliest forms by B3LYP-D4 in C-PCM water, in PySCF, 2 runs (32 to 33 atoms): 1,257 to 1,746 s each on 16 vCPUs (AMD EPYC).", "a search by a learned potential (OrbMol-v2, with a cheap continuum), with single points by B3LYP-D4 in C-PCM water in PySCF (3 atoms): 18 s on 8 vCPUs (AMD EPYC).", "relaxation of the likeliest forms by B3LYP-D4 in C-PCM water, in PySCF (3 atoms): 17 s on 4 vCPUs (AMD EPYC).", "vibrations by B3LYP-D4 in C-PCM water, in PySCF (3 atoms): 5 s on 4 vCPUs (AMD EPYC).", "def2-TZVPD single points in PySCF, in four functionals in SMD water, and in ωB97M-V also in C-PCM and a vacuum, 4 runs (3 to 26 atoms): 11 to 1,152 s each on 4 vCPUs (AMD EPYC, Intel Xeon).", "def2-TZVPD single points in PySCF, in four functionals in SMD water, and in ωB97M-V also in C-PCM and a vacuum, 6 runs (27 to 33 atoms): 640 to 917 s each on 8 vCPUs (AMD EPYC).", "vibrations by B3LYP-D4 in C-PCM water, in PySCF, 6 runs (23 to 30 atoms): 677 to 2,174 s each on 16 vCPUs (AMD EPYC, Intel Xeon).", "relaxation of the likeliest forms by B3LYP-D4 in C-PCM water, in PySCF (27 atoms): 330 s on 8 vCPUs (AMD EPYC).", "vibrations by B3LYP-D4 in C-PCM water, in PySCF (33 atoms): 1,149 s on 32 vCPUs (AMD EPYC).", "a search for forms with more bound waters by a learned potential (OrbMol-v2, with a cheap continuum), with single points by B3LYP-D4 in C-PCM water in PySCF, 2 runs (32 to 33 atoms): 136 to 151 s each on 8 vCPUs (AMD EPYC).", "a search of outer waters by a learned potential (OrbMol-v2, with a cheap continuum), 4 runs (65 to 69 atoms): 1,068 to 1,828 s each on 32 vCPUs (AMD EPYC).", "relaxation with outer waters by B3LYP-D4 in C-PCM water, in PySCF, 4 runs (65 to 69 atoms): 768 to 1,601 s each on 32 vCPUs (AMD EPYC, Intel Xeon).", "def2-TZVPD single points in PySCF, in three functionals in SMD water, 4 runs (65 to 69 atoms): 1,170 to 1,560 s each on 32 vCPUs (AMD EPYC, Intel Xeon).", "vibrations with outer waters by B3LYP-D4 in C-PCM water, in PySCF, 8 runs (65 to 66 atoms): 2,916 to 5,067 s each on 32 vCPUs (AMD EPYC, Intel Xeon)."]}